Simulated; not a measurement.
{"formula": "Ni3Rh3Cu", "space_group": "P6_3/m", "property": "relaxed structure and formation energy", "method": {"name": "r²SCAN", "program": "dft", "known_error": "On magnetic metals in our tests, it missed measured formation enthalpies by 0.08 eV per atom and volumes by 2% on average. Its competing phases and elements may have used any of our builds. Put on one zero, their energies agreed within 0.13 meV per atom in nine of ten, but about one magnetic run in fifty ended in another state."}, "notes": ["A learned potential took the relaxation's first steps, and DFT finished it. No distortion of lower symmetry was looked for, except any that an order of spins or orbitals brings, so the crystal may be unstable against one.", "The hull is built from a list of measured and predicted phases of these elements, in the same method. Most of those were relaxed by a learned potential and then loosely by DFT, which in a few left the potential's cell as it was.", "In our tests the cohesive energies of 22 transition metals missed by 0.4 eV per atom on average, and a compound carries its elements' errors in proportion.", "The states at the Fermi level are averaged over about 0.1 eV.", "The formation energy is relative to ferromagnetic fcc Ni, fcc Rh and fcc Cu.", "Our list of phases has no other structure of this formula, so none was compared.", "The calculation leaves out spin–orbit coupling, which is strong on Rh, and can change or remove the moments, and with them the order and any gap.", "r²SCAN can give a metal moments that are too large, or that the real one lacks, and can choose the wrong order."], "structure": {"cell": {"a": 6.886, "c": 4.207}, "sites": [["Ni", "6h", 0.0409, 0.2251, 0.25], ["Rh", "6h", 0.4675, 0.3752, 0.25], ["Cu", "2c", "1/3", "2/3", 0.25]], "relaxed_in": "r²SCAN", "before_relaxation": {"source": "a calculated one from the Alexandria database", "space_group": "P6_3/m", "cell": {"a": 6.918, "c": 4.275}, "sites": [["Ni", "6h", 0.045, 0.2284, 0.25], ["Rh", "6h", 0.4688, 0.3753, 0.25], ["Cu", "2c", "1/3", "2/3", 0.25]]}}, "values": {"formation_energy_eV_per_atom": 0.065, "energy_above_hull_meV_per_atom": 66, "cohesive_energy_eV_per_atom": 4.82, "band_gap_eV": 0.0, "states_at_fermi_level_per_eV_per_atom": 1.13, "unenhanced_sommerfeld_coefficient_mJ_per_K2_per_mol_of_atoms": 2.67, "density_g_per_cm3": 10.54, "volume_Å3_per_atom": 12.34, "magnetic_order": "ferromagnetic", "kind_of_order_is_decided_in_this_method": true, "net_moment_μB_per_formula_unit": 5.99, "dimensions_of_bonding": 3, "is_polar": false, "nearest_neighbours_Å": {"Ni–Ni": 2.48, "Ni–Rh": 2.54, "Rh–Cu": 2.6}, "neighbours": {"Ni": "6 Ni (2 at 2.48 and 4 at 2.54 Å), 5 Rh at 2.54 to 2.70 Å and 1 Cu at 2.68 Å [anticuboctahedron]", "Rh": "5 Ni at 2.54 to 2.70 Å, 3 Cu at 2.60 Å and 4 Rh (2 at 2.61 and 2 at 2.66 Å) [anticuboctahedron]", "Cu": "9 Rh at 2.60 Å and 3 Ni at 2.68 Å [anticuboctahedron]"}, "lowest_mixture_of_other_formulas": [{"formula": "Ni4Rh", "space_group": "I4/m", "share_of_atoms": 0.536, "formation_energy_eV_per_atom": -0.002, "structure_is_from": "Alexandria"}, {"formula": "Rh", "share_of_atoms": 0.321}, {"formula": "Cu", "share_of_atoms": 0.143}], "energy_above_that_mixture_meV_per_atom": 66}, "run_times": {"relaxation_and_ground_state": ["The learned potential PET-OMat, first guess at the structure, which DFT may not use (14 atoms): 7 s on 4 vCPUs (AMD EPYC).", "r²SCAN single point, 7 runs (14 atoms): from 16 s (225 k-points, light settings) to 94 s (225 k-points, spin-polarised, light settings) on 4 vCPUs (Intel Xeon), summing to 5.2 min.", "r²SCAN single point, 10 runs (spin-polarised): from 17 s (28 atoms, 162 k-points, light settings) to 2.6 min (28 atoms, 240 k-points) on 16 vCPUs, summing to 7.4 min.", "r²SCAN relaxation, 3 runs (spin-polarised): from 39 s (14 atoms, 324 k-points, 6 steps) to 1.9 min (28 atoms, 112 k-points, 7 steps) on 16 vCPUs (Intel Xeon), summing to 3.4 min.", "r²SCAN single point with band energies (14 atoms, 588 k-points, bands at 174 k-points, spin-polarised): 72 s on 16 vCPUs (Intel Xeon).", "Together these used 3.6 vCPU-hours."]}}